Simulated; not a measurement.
{"formula": "CePt", "space_group": "Cmcm", "property": "surface energy and work function", "of": {"face": "(0 0 1)", "termination": "half a plane of CePt, with CePt at 2.21 Å beneath it as cut"}, "method": {"name": "r²SCAN on a slab", "program": "dft"}, "notes": ["The cut leaves half of one plane on each side, and a face that ends in a whole plane can have very different values.", "The cut breaks 22.9 Ce–Pt (2.99 to 3.22 Å), 18.3 Ce–Ce (3.77 to 3.90 Å) and 4.6 Pt–Pt (3.03 Å) bonds per nm², for the two new faces together.", "The slab is bare and stoichiometric. A learned potential (PET-OMat) chose its cut and starting positions, from which r²SCAN relaxed it.", "The values leave out spin–orbit coupling.", "The remaining notes are on the crystal's structure and ground state.", "r²SCAN leaves the 4f electron of trivalent Ce at the Fermi level, which can make an insulator a metal. A partly filled 4f shell has several states in r²SCAN, and a calculation can end in one that is up to 0.1 eV per atom above the lowest.", "r²SCAN can give a metal moments that are too large, or that the real one lacks, and can choose the wrong order."], "caution": "Some of these results are doubtful; see the notes after them.", "values": {"surface_energy_J_per_m2": null, "work_function_eV": null}, "structure": {"cell": {"a": 3.899, "b": 11.183, "c": 4.423}, "sites": [["Ce", "4c", 0, 0.1367, 0.25], ["Pt", "4c", 0, 0.4077, 0.25]], "relaxed_in": "r²SCAN", "starting_structure": "a measured one from the Crystallography Open Database", "slab": {"atoms": 24, "thickness_A": 13.3, "surface_cell": {"a": 5.92, "b": 7.8, "gamma": 70.8}}}, "ground_state": {"method": "r²SCAN", "program": "dft", "energy_above_hull_meV_per_atom": 0, "magnetic_order": "ferromagnetic", "kind_of_order_is_decided_in_this_method": false}, "notes_on_the_results": {"notes": ["Those differ slightly, which adds to the error of any difference between the runs, and can by itself fail a check.", "The slab, or the cell that it's set against, may not have kept the crystal's state of spins and orbitals. So its figures are unreliable, and none is given as a value.", "The remaining notes are on the crystal's structure and ground state.", "Learned potentials relaxed some other structures of this formula and put them higher, and DFT didn't calculate them, so one may still be lower.", "The magnetic order is undecided, since the lowest states are too close to rank with confidence.", "Spin–orbit coupling takes the ground state's density of states at the Fermi level from 1.84 to 2.60 per eV per atom. So large a change may come from a sharp peak, and is then unreliable."], "on_the_method": {"known_error": "None applies, since it gives no value."}}, "run_times": {"this_property": ["The learned potential PET-OMat, first guess at the structure, which DFT may not use (4 atoms): 7 s on 4 vCPUs (AMD EPYC).", "The learned potential PET-OMat, screening and relaxations of candidate slabs, 3 runs (at most 96 atoms): from 19 s (1 face) to 92 s (13 faces) on 16 vCPUs (AMD EPYC), summing to 2.2 min.", "r²SCAN relaxation in a fixed cell, 4 runs (12 atoms, spin-polarised, cell with vacuum): from 5.5 min (100 k-points, 5 steps) to 54 min (63 k-points, 8 steps) on 16 vCPUs, summing to 79 min.", "r²SCAN relaxation in a fixed cell (24 atoms, 35 k-points, spin-polarised, cell with vacuum, 6 steps): 3.4 h on 32 vCPUs (Intel Xeon).", "r²SCAN single point, 4 runs (12 atoms, spin-polarised, cell with vacuum): from 6.8 min (182 k-points) to 41 min (196 k-points) on 16 vCPUs (Intel Xeon), summing to 94 min.", "r²SCAN single point (24 atoms, 70 k-points, spin-polarised, cell with vacuum): 4.0 h on 32 vCPUs (Intel Xeon).", "r²SCAN single point, 4 runs (spin-polarised): from 33 s (4 atoms, 2,340 k-points) to 64 s (8 atoms, 1,050 k-points) on 16 vCPUs (Intel Xeon), summing to 2.9 min.", "r²SCAN relaxation in a fixed cell, with its SCF unconverged, 2 runs (spin-polarised, cell with vacuum): 6.2 min (12 atoms, 63 k-points) and 41 min (24 atoms, 35 k-points) on 16 vCPUs (Intel Xeon).", "r²SCAN single point, with its SCF unconverged (24 atoms, 70 k-points, spin-polarised, cell with vacuum): 67 min on 16 vCPUs (Intel Xeon).", "Together these used 314 vCPU-hours.", "These runs were for 5 cuts of its faces together."]}}